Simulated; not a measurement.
{"formula": "Ca2Pd3PtSi4", "space_group": "P-4m2", "property": "optical response and colour of a metal", "method": {"name": "r²SCAN", "program": "dft", "known_error": "In our tests on 21 metals, its reflectance near 633 nm missed the measured one by 4 percentage points in the median, but by 19 to 28 in copper, TiN and AuAl₂, and in an earlier test by 38 in VN."}, "notes": ["The spectrum is that of independent particles, without local fields or spin–orbit coupling. The free electrons' damping isn't calculated, but taken as 0.1 eV. The transitions between bands are smeared by 0.1 eV, and their lifetimes, which would smooth peaks and dips, are left out.", "A reflectance is a flat surface's at normal incidence, and the colour is that of its mirror reflection in daylight. They and ε are means over polarisations. The film is free-standing and has that mean ε, and the sunlight is AM1.5G. The sphere is far smaller than the wavelength, and a value for a range is a mean over photon energy.", "The lowest plasmon is taken as the first energy at which ε₁ rises through zero with an ε₂ under 2, or under 5 if that zero is sharp. The strongest peak of energy loss can lie far higher. Over 8 eV ε₁ often grazes zero, so the plasmon can be many eV wide, and another zero could have counted. Its energy hasn't been tested against measurement."], "structure": {"cell": {"a": 4.155, "c": 10.085}, "sites": [["Ca", "2g", 0, 0.5, 0.2537], ["Pd", "1a", 0, 0, 0], ["Pd", "2g", 0, 0.5, 0.6291], ["Pt", "1b", 0.5, 0.5, 0], ["Si", "1c", 0.5, 0.5, 0.5], ["Si", "1d", 0, 0, 0.5], ["Si", "2g", 0, 0.5, 0.8713]], "relaxed_in": "r²SCAN", "starting_structure": "a calculated one from the Alexandria database"}, "values": {"unscreened_plasma_energy_of_free_electrons_eV": 5.2, "least_unscreened_plasma_energy_over_polarisations_eV": 3.61, "polarisation_of_plasmon_and_onset": "across c", "lowest_plasmon_eV": 16.56, "interband_onset_eV": null, "reflectance_percent": {"450 nm": 47, "550 nm": 65, "633 nm": 70, "650 nm": 71}, "permittivity_at_633_nm": {"ε1": -12, "ε2": 12}, "interband_ε2": {"0.5 eV": 55, "0.75 eV": 59, "1 eV": 39, "1.25 eV": 26, "1.5 eV": 18, "2 eV": 11, "3 eV": 5.5, "5 eV": 6.1}, "plasmonic_quality_−ε1/ε2_at_633_nm": 1.0, "colour_CIELAB": {"L*": 85, "a*": -3, "b*": 15, "C*": 15}, "sunlight_absorbed_by_an_opaque_piece_percent": 32, "daylight_through_a_10_nm_film_percent": 39, "width_of_hyperbolic_range_eV": 0.0, "absorption_of_a_small_sphere_in_water_um2_per_um3": {"400 to 700 nm": 34, "700 to 1350 nm": 4.3}, "mean_interband_ε2_from_800_to_2500_nm": 39}, "ground_state": {"method": "r²SCAN", "program": "dft", "energy_above_hull_meV_per_atom": 53, "magnetic_order": "none"}, "notes_on_the_results": {"notes": ["The free electrons' plasma energy is 5.20 eV (5.8 across c and 3.6 along c). The plasmon is given for light polarised across c, where the crystal conducts best. That polarisation's ε₁ first rises through zero at 3.67 eV, but with an ε₂ of 5.5 that is too damped to count as a plasmon. The lowest zero that is sharp, or has little loss, is the plasmon at 16.56 eV.", "Up to 8 eV, the mean ε₂ of the transitions between bands has a local peak of 6.6 at 5.3 eV. For light polarised across c, the ε₂ of the transitions between bands is already over 1 at 0.3 eV, the lowest energy that is looked at, so no onset is given. A clear window, in which it stays under 1 just above the plasmon, is looked for only where the plasmon lies under 5 eV.", "At 633 nm, depending on the polarisation, it reflects 71% across c and 68% along c, a contrast of 3 points.", "Between 0.5 and 5 eV, a small sphere of it in water absorbs with its most prominent peak at 3.08 eV, where its cross-section for each volume is 59 μm² per μm³ and ε is −1.6 + 3.5i for the polarisation that absorbs most. The sphere's plasmon needs ε₁ near −3.5 and a small ε₂.", "From 5.93 eV to 6.66 eV, ε₁ is negative for one polarisation and positive for another, and that is the widest of several such stretches. But to count as hyperbolic it has to be larger in size than ε₂ in both, and no such range is 0.05 eV wide. Within that stretch it comes nearest at 6.20 eV, where ε is 1.2 + 6.3i across c and −1.3 + 6.6i along c."]}, "run_times": {"this_property": ["r²SCAN single point with independent-particle optics (10 atoms, 384 k-points, 192-point k-mesh for the optics, 140 bands, k·p interpolation between the k-points): 1.7 min on 4 vCPUs (AMD EPYC)."]}}